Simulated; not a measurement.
{"material": "amorphous GeMgO₃ on GaN", "family": "amorphous insulators on GaN and silicon carbide", "design": {"channel": "GaN", "host": "Ge", "guest": "Mg", "share": 0.5, "nitrogen": 0}, "what": "one cell of amorphous GeMgO₃", "formula": "Mg24Ge24O72", "method": "Quenched from the melt with the learned potential PET-MAD, which also gave the vibrations, and relaxed with its cell in r²SCAN (our DFT code). The gap with vibrations is from one snapshot, so its difference from the gap at rest is noisy. A gap is at Γ. It passes over one filled level for every 20 anions, and up to as many empty ones that are spread over fewer than ten atoms. The optical permittivity is from r²SCAN in VASP.", "check_against_measurements": {"summary": "Barriers for holes were compared with 18 photoemission values from three groups, mostly of simple oxides on GaN. A change of insulator within one group's values was 0.63 eV off, against 1.03 eV for predicting no change, but among the metal oxides alone it was hardly better than predicting no change. Barriers for electrons failed the same check (1.6 eV off, no better than no change), and oxynitrides, the interface's own dipole and the other properties are unchecked.", "properties": {"barrier for holes": {"bar": "missed, with an error in a change of 0.63 eV, where 0.5 was allowed and predicting no change gives 1.03", "least_change_taken_as_resolved": "0.65 eV"}}, "failed": {"barrier for electrons": "an error in a change of 1.63 eV, against a bar of 0.50 and 1.60 for predicting no change"}}, "known_limit": "Against 12 measured cases on GaN and SiC, ten of this method's conduction edges were within about 0.8 eV, as often high as low. MgO's was about 3 eV too low, and that of an oxide of Al and Ti 1.5 eV too high. So a change in the barrier for electrons between insulators was no better than predicting none.", "caveats": ["By our own rule, a cell is partly crystallised if its cations' strongest Bragg peak is over half a perfect crystal's. Glassy ones have 0.15 to 0.4 of it, and some lie between.", "The hybrid's gaps of these glasses can miss those of real films by about 2 eV either way. Silica's is 9.9 eV against a measured 8.9 (Afanas'ev and Stesmans, 2000), and MgO's barriers on GaN are 2.3 eV for holes and 0.1 for electrons, against a measured 1.2 and 2.8 (Supardan and colleagues, 2019)."], "quench_ps": 15.0, "partly_crystallised": false, "density_g_cm3": 3.692, "optical_permittivity_zz": 2.816, "gap_ev": {"r2scan": 3.276, "hse06": 4.434, "dielectric_dependent_pbe0": 6.256, "dielectric_dependent_pbe0_with_vibrations": 5.962}, "cations": {"Ge": {"anions_around": 4.083, "median_bond_angstrom": 1.76}, "Mg": {"anions_around": 4.833, "median_bond_angstrom": 2.044}}, "largest_force_left_ev_angstrom": 0.028, "structure_from_learned_potential": {"lattice_angstrom": [[11.613, 0.0, 0.0], [0.0, 11.613, 0.0], [0.0, 0.0, 11.613]], "sites_fractional": [["O", 0.5726, 0.8079, 0.9936], ["O", 0.2191, 0.3636, 0.1891], ["O", 0.512, 0.3812, 0.1927], ["O", 0.4015, 0.2255, 0.3121], ["O", 0.5292, 0.4391, 0.6798], ["O", 0.7099, 0.0879, 0.9089], ["O", 0.8413, 0.0651, 0.3087], ["Mg", 0.6595, 0.4869, 0.5656], ["Mg", 0.9205, 0.8266, 0.0965], ["O", 0.2402, 0.0398, 0.971], ["O", 0.6387, 0.4477, 0.4024], ["O", 0.6758, 0.3311, 0.8796], ["O", 0.0886, 0.1236, 0.4103], ["O", 0.5286, 0.6561, 0.7901], ["Ge", 0.3843, 0.8947, 0.4863], ["O", 0.2467, 0.9586, 0.5499], ["Mg", 0.7412, 0.0808, 0.1696], ["Ge", 0.1079, 0.9977, 0.4872], ["Mg", 0.5605, 0.7768, 0.6642], ["Mg", 0.2139, 0.8457, 0.9699], ["O", 0.3065, 0.0567, 0.7555], ["Mg", 0.4977, 0.3572, 0.3811], ["Mg", 0.1568, 0.7259, 0.4272], ["Ge", 0.6865, 0.0317, 0.7709], ["Mg", 0.8423, 0.871, 0.613], ["Mg", 0.2208, 0.5564, 0.9217], ["Ge", 0.6808, 0.2079, 0.5616], ["O", 0.1118, 0.6095, 0.8038], ["O", 0.3749, 0.4699, 0.0179], ["Ge", 0.112, 0.0545, 0.0565], ["Ge", 0.1873, 0.1336, 0.7002], ["Ge", 0.239, 0.9464, 0.2653], ["O", 0.2275, 0.6799, 0.0294], ["O", 0.8734, 0.4005, 0.417], ["Mg", 0.0327, 0.2939, 0.9196], ["Mg", 0.9199, 0.2174, 0.4107], ["Ge", 0.4934, 0.8994, 0.9045], ["O", 0.7748, 0.7194, 0.0354], ["O", 0.3532, 0.9875, 0.3514], ["O", 0.9564, 0.6496, 0.1531], ["Mg", 0.2441, 0.4701, 0.3188], ["O", 0.1693, 0.3469, 0.4004], ["Ge", 0.6825, 0.82, 0.1055], ["O", 0.9936, 0.2708, 0.571], ["O", 0.8254, 0.5345, 0.628], ["Ge", 0.1274, 0.327, 0.5401], ["O", 0.7243, 0.7554, 0.6765], ["O", 0.5661, 0.6685, 0.5038], ["O", 0.3933, 0.4977, 0.4014], ["Mg", 0.286, 0.888, 0.7197], ["Ge", 0.8658, 0.9362, 0.3774], ["O", 0.7942, 0.4299, 0.1883], ["Ge", 0.8979, 0.3216, 0.1383], ["Ge", 0.7699, 0.468, 0.3345], ["O", 0.7779, 0.9359, 0.0961], ["O", 0.8198, 0.0041, 0.7133], ["O", 0.1086, 0.4693, 0.5881], ["O", 0.3684, 0.2262, 0.0608], ["Mg", 0.6268, 0.8003, 0.397], ["O", 0.9113, 0.8302, 0.2745], ["O", 0.5758, 0.1266, 0.1983], ["Ge", 0.3532, 0.1151, 0.8974], ["Mg", 0.957, 0.5082, 0.5165], ["O", 0.7097, 0.3366, 0.6339], ["O", 0.1529, 0.7256, 0.6042], ["O", 0.4132, 0.8409, 0.6263], ["O", 0.6153, 0.5464, 0.0424], ["Ge", 0.281, 0.3557, 0.057], ["Ge", 0.0829, 0.7413, 0.7385], ["O", 0.1431, 0.8552, 0.8101], ["O", 0.5287, 0.934, 0.4541], ["O", 0.2037, 0.6318, 0.2812], ["O", 0.6176, 0.8073, 0.2346], ["O", 0.4227, 0.6249, 0.1848], ["Mg", 0.6442, 0.6554, 0.9221], ["O", 0.7979, 0.217, 0.0759], ["O", 0.3963, 0.2486, 0.8385], ["Ge", 0.7709, 0.225, 0.9243], ["O", 0.8104, 0.1465, 0.5278], ["Mg", 0.8376, 0.557, 0.0612], ["O", 0.9337, 0.7527, 0.7137], ["O", 0.0055, 0.6427, 0.4169], ["Mg", 0.9192, 0.147, 0.6653], ["O", 0.3445, 0.752, 0.421], ["O", 0.4774, 0.0443, 0.9459], ["O", 0.7853, 0.6207, 0.3323], ["Mg", 0.2084, 0.5727, 0.662], ["O", 0.2414, 0.2576, 0.6213], ["Mg", 0.1437, 0.2271, 0.2811], ["O", 0.934, 0.4037, 0.0173], ["O", 0.6133, 0.1404, 0.6906], ["Ge", 0.2835, 0.6885, 0.168], ["O", 0.366, 0.6037, 0.6079], ["Mg", 0.2616, 0.3374, 0.792], ["O", 0.074, 0.0567, 0.6403], ["O", 0.5723, 0.2139, 0.4603], ["O", 0.5898, 0.9141, 0.7831], ["O", 0.2845, 0.8447, 0.162], ["O", 0.1393, 0.8876, 0.3627], ["O", 0.3141, 0.4983, 0.787], ["O", 0.1386, 0.2173, 0.8124], ["Ge", 0.4246, 0.6282, 0.4683], ["Ge", 0.4442, 0.5498, 0.7292], ["Mg", 0.5023, 0.0844, 0.366], ["Ge", 0.9237, 0.6767, 0.2961], ["O", 0.9677, 0.9304, 0.497], ["Ge", 0.4916, 0.5111, 0.1095], ["O", 0.9748, 0.2663, 0.2501], ["O", 0.1823, 0.0701, 0.1955], ["Mg", 0.7916, 0.4047, 0.7678], ["O", 0.0632, 0.9128, 0.0494], ["O", 0.8848, 0.2546, 0.8233], ["O", 0.3615, 0.8438, 0.8731], ["Mg", 0.5529, 0.2915, 0.7689], ["Ge", 0.4693, 0.2303, 0.1793], ["O", 0.1841, 0.3853, 0.9456], ["O", 0.0343, 0.1755, 0.0365], ["Ge", 0.8178, 0.6513, 0.7246], ["O", 0.7855, 0.5711, 0.8482], ["O", 0.7641, 0.8668, 0.4614]]}, "structure_after_r2scan": {"lattice_angstrom": [[11.62, 0.038, -0.045], [0.038, 11.396, 0.178], [-0.045, 0.178, 11.816]], "sites_fractional": [["O", 0.5725, 0.8024, 0.9949], ["O", 0.2189, 0.3653, 0.1885], ["O", 0.5086, 0.382, 0.1938], ["O", 0.4012, 0.2234, 0.3141], ["O", 0.5343, 0.4383, 0.6815], ["O", 0.7119, 0.0843, 0.9091], ["O", 0.8404, 0.0691, 0.3072], ["Mg", 0.6587, 0.491, 0.5575], ["Mg", 0.9205, 0.8285, 0.1001], ["O", 0.2376, 0.0404, 0.9733], ["O", 0.6398, 0.4464, 0.3972], ["O", 0.6714, 0.3293, 0.8747], ["O", 0.0869, 0.1271, 0.4111], ["O", 0.5308, 0.6577, 0.7878], ["Ge", 0.3838, 0.8927, 0.488], ["O", 0.249, 0.9626, 0.5497], ["Mg", 0.738, 0.0798, 0.1709], ["Ge", 0.1092, 0.9985, 0.4888], ["Mg", 0.5617, 0.7817, 0.663], ["Mg", 0.2093, 0.8503, 0.9656], ["O", 0.3026, 0.055, 0.7593], ["Mg", 0.4991, 0.3546, 0.3791], ["Mg", 0.1565, 0.7235, 0.4306], ["Ge", 0.6892, 0.0294, 0.7742], ["Mg", 0.8409, 0.8789, 0.6069], ["Mg", 0.2269, 0.5607, 0.9236], ["Ge", 0.6831, 0.2071, 0.5617], ["O", 0.114, 0.6093, 0.8046], ["O", 0.3692, 0.4738, 0.0192], ["Ge", 0.1123, 0.0574, 0.0604], ["Ge", 0.1843, 0.1346, 0.7008], ["Ge", 0.2401, 0.9468, 0.269], ["O", 0.2224, 0.6838, 0.0315], ["O", 0.8741, 0.3976, 0.4142], ["Mg", 0.0306, 0.2991, 0.9169], ["Mg", 0.9219, 0.2181, 0.4099], ["Ge", 0.4924, 0.8934, 0.9033], ["O", 0.7756, 0.7155, 0.0364], ["O", 0.3552, 0.9863, 0.3527], ["O", 0.9601, 0.6502, 0.1586], ["Mg", 0.2475, 0.4703, 0.3161], ["O", 0.1684, 0.3501, 0.3999], ["Ge", 0.6809, 0.8132, 0.1071], ["O", 0.9957, 0.2778, 0.5696], ["O", 0.8256, 0.5359, 0.6253], ["Ge", 0.1321, 0.3296, 0.5388], ["O", 0.7242, 0.7612, 0.6652], ["O", 0.5677, 0.6598, 0.5039], ["O", 0.3936, 0.4938, 0.4032], ["Mg", 0.2847, 0.886, 0.7178], ["Ge", 0.8696, 0.9366, 0.3749], ["O", 0.7947, 0.428, 0.1873], ["Ge", 0.899, 0.319, 0.1353], ["Ge", 0.7704, 0.4657, 0.3302], ["O", 0.7743, 0.9328, 0.1012], ["O", 0.8217, 0.0038, 0.7164], ["O", 0.1148, 0.4726, 0.5879], ["O", 0.3683, 0.2254, 0.064], ["Mg", 0.63, 0.7944, 0.3953], ["O", 0.9184, 0.8322, 0.2759], ["O", 0.5749, 0.1251, 0.2023], ["Ge", 0.3504, 0.1112, 0.8968], ["Mg", 0.9559, 0.4987, 0.5194], ["O", 0.7153, 0.3379, 0.6262], ["O", 0.1548, 0.7329, 0.6078], ["O", 0.4121, 0.8396, 0.6278], ["O", 0.6085, 0.5463, 0.0403], ["Ge", 0.2781, 0.3549, 0.0582], ["Ge", 0.0812, 0.7441, 0.7378], ["O", 0.1406, 0.8582, 0.8086], ["O", 0.5305, 0.9263, 0.4567], ["O", 0.201, 0.6347, 0.2828], ["O", 0.6164, 0.7982, 0.2341], ["O", 0.4162, 0.6234, 0.186], ["Mg", 0.6474, 0.6531, 0.9201], ["O", 0.7972, 0.2163, 0.0733], ["O", 0.3928, 0.2483, 0.8405], ["Ge", 0.7702, 0.2247, 0.9237], ["O", 0.8128, 0.1432, 0.5289], ["Mg", 0.8466, 0.5576, 0.0682], ["O", 0.9329, 0.7554, 0.7096], ["O", 0.0071, 0.6383, 0.4205], ["Mg", 0.9208, 0.1514, 0.6654], ["O", 0.343, 0.7501, 0.4249], ["O", 0.4759, 0.0396, 0.9442], ["O", 0.7882, 0.6208, 0.3294], ["Mg", 0.2106, 0.5759, 0.6654], ["O", 0.2445, 0.2568, 0.621], ["Mg", 0.1436, 0.2301, 0.2828], ["O", 0.934, 0.4078, 0.0176], ["O", 0.6148, 0.1398, 0.6913], ["Ge", 0.278, 0.6912, 0.1684], ["O", 0.3671, 0.598, 0.6066], ["Mg", 0.2582, 0.3406, 0.794], ["O", 0.0738, 0.0562, 0.6391], ["O", 0.5736, 0.2106, 0.4622], ["O", 0.5914, 0.9104, 0.7862], ["O", 0.2836, 0.8489, 0.1654], ["O", 0.1409, 0.8892, 0.367], ["O", 0.3183, 0.5017, 0.7903], ["O", 0.1325, 0.221, 0.8072], ["Ge", 0.425, 0.6234, 0.4697], ["Ge", 0.4481, 0.5494, 0.7291], ["Mg", 0.5049, 0.0817, 0.3694], ["Ge", 0.9285, 0.6752, 0.299], ["O", 0.9689, 0.9311, 0.4957], ["Ge", 0.4864, 0.5137, 0.1088], ["O", 0.9761, 0.2663, 0.2485], ["O", 0.1813, 0.0728, 0.1972], ["Mg", 0.7836, 0.4068, 0.7634], ["O", 0.0614, 0.9152, 0.0498], ["O", 0.8831, 0.2583, 0.8251], ["O", 0.3596, 0.8394, 0.8723], ["Mg", 0.5476, 0.2862, 0.7702], ["Ge", 0.4662, 0.2295, 0.1825], ["O", 0.1836, 0.3847, 0.9449], ["O", 0.0348, 0.1817, 0.0376], ["Ge", 0.8163, 0.6541, 0.7173], ["O", 0.7821, 0.5739, 0.8404], ["O", 0.7662, 0.8661, 0.4553]]}, "run_times": ["r²SCAN and HSE06 on the channel's crystal in our DFT code (4 atoms): 11 s on 16 vCPUs (Intel Xeon).", "melt, quench and vibrations of the glass with PET-MAD, 6 runs (120 atoms): 2,277 to 2,876 s each on 4 vCPUs (AMD EPYC).", "r²SCAN relaxation of the glass in our DFT code, 6 runs (120 atoms): 166 to 656 s each on 16 vCPUs (AMD EPYC, Intel Xeon).", "levels of the glass in our DFT code, once with HSE06 and twice with dielectric-dependent PBE0, 6 runs (120 atoms): 335 to 704 s each on 16 vCPUs (AMD EPYC).", "melt and quench of the insulator on the channel with PET-MAD, 10 runs (302 atoms): 1,591 to 2,232 s each on 16 vCPUs (AMD EPYC).", "r²SCAN relaxation of the stack in our DFT code, 10 runs (392 atoms): 380 to 859 s each on 16 vCPUs (AMD EPYC, Intel Xeon)."]}